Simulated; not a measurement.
{"formula": "Ti3Co4Cu", "space_group": "R-3m", "property": "Bader charges", "method": {"name": "r²SCAN, with Bader's analysis of the density", "program": "our DFT code", "known_error": "In our tests on over 100 crystals, our DFT code's and VASP's mean charges of an element differed by 0.01 e in the median, and by about 0.3 e at most, in perchlorates, where our DFT code's match a calculation with all the electrons."}, "notes": ["Sites are numbered by element in the order of the structure's list, and are given only where an element's atoms differ by 0.05 e or more.", "A Bader charge is not an oxidation state: in a salt it's usually smaller, and in an alloy it also counts how the atoms share the space.", "Our own script averages the atoms' charges, and gives any maximum of the density on a bond between two like atoms of a non-metal or metalloid to those atoms.", "Electrons between the atoms, as in an electride, count as an atom's unless the density has a maximum there.", "The remaining notes are on the crystal's structure and ground state.", "r²SCAN puts the magnetic metals Cr, Fe and Co too low in energy beside many of their compounds, so one that has been made can seem unstable, most of all where that element is among its competing phases.", "r²SCAN can give a metal moments that are too large, or that the real one lacks, and can choose the wrong order."], "caution": "The crystal's structure or ground state is in some doubt; see the notes after the results.", "values": {"mean_charges_e": {"Ti": 1.35, "Co": -0.93, "Cu": -0.34}, "charges_of_unlike_sites_e": {"Co1": -0.87, "Co2": -0.98}, "mean_basin_volumes_Å3": {"Ti": 9.4, "Co": 14.8, "Cu": 12.7}}, "structure": {"cell": {"a": 4.133, "c": 20.284}, "sites": [["Ti", "3a", 0, 0, 0], ["Ti", "6c", 0, 0, 0.243], ["Co", "6c", 0, 0, 0.121], ["Co", "6c", 0, 0, 0.3729], ["Cu", "3b", 0, 0, 0.5]], "relaxed_in": "r²SCAN", "starting_structure": "a calculated one from the Alexandria database"}, "ground_state": {"method": "r²SCAN", "program": "our DFT code", "energy_above_hull_meV_per_atom": 29, "magnetic_order": "antiferromagnetic"}, "notes_on_the_results": {"notes": ["The remaining notes are on the crystal's structure and ground state.", "In its magnetic order, a distortion strains the crystal by up to 2.6% and shifts atoms by up to 0.02 Å, which is averaged out in the structure that is given."]}, "run_times": {"this_property": ["Our DFT code, r²SCAN single point with Bader charges (16 atoms, 420 k-points, spin-polarised): 76 s on 16 vCPUs (AMD EPYC)."]}}